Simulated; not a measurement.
{"formula": "La2Ti2O5S2", "space_group": "I4/mmm", "property": "refractive index and optical absorption", "method": {"name": "r²SCAN by independent particles, moved to HSE06's gap, without excitons, local fields, phonons or spin–orbit coupling", "program": "dft", "known_error": "In our tests on 54 crystals with direct gaps over 1.2 eV, it missed the refractive index measured below the gap by 3% on average, while Abbe numbers were about a quarter too high, and absorption near the edge was often only half the measured."}, "notes": ["r²SCAN misplaces the f levels of La, so the transitions from or to them are unreliable.", "The onsets share the error of HSE06's gap. In our tests on 25 oxides of early transition metals to which it gave 2 to 4 eV, HSE06 missed the measured gap, mostly an edge of absorption, by 0.4 eV on average, and was usually too wide.", "The remaining notes are on the crystal's structure and ground state.", "The gap in r²SCAN is typically 20 to 30% too narrow, by our tests."], "caution": "Some of these results are doubtful; see the notes after them.", "values": {"refractive_index_at_long_wavelengths": 2.39, "electronic_permittivity": 5.71, "refractive_index_at_589_nm": 2.53, "birefringence_at_long_wavelengths": 0.003, "birefringence_at_589_nm": 0.0, "abbe_number": null, "onset_of_direct_absorption_at_1_per_μm_eV": 2.79, "onset_above_band_gap_eV": 0.72, "onset_of_direct_absorption_at_10_per_μm_eV": 3.78, "direct_absorption_at_589_nm_per_μm": 0.087, "efficiency_of_an_ideal_solar_cell_0.5_μm_thick_by_direct_absorption_percent": 7.3}, "structure": {"cell": {"a": 3.895, "c": 23.469}, "sites": [["La", "4e", 0, 0, 0.3356], ["Ti", "4e", 0, 0, 0.0763], ["O", "2a", 0, 0, 0], ["O", "8g", 0, 0.5, 0.0942], ["S", "4e", 0, 0, 0.2019]], "relaxed_in": "r²SCAN", "starting_structure": "a calculated one from the Alexandria database"}, "ground_state": {"method": "r²SCAN", "program": "dft", "energy_above_hull_meV_per_atom": 6, "magnetic_order": "none"}, "notes_on_the_results": {"notes": ["Every transition is moved up by 0.81 eV, which makes the least direct gap 2.07 eV, as in HSE06. That is also its band gap.", "The transition across r²SCAN's least direct gap, at Γ, is weak: its Kane energy 2|p|²/m is 0.01 eV, as a mean over polarisations (0.02 across c and 0.00 along c). Several states lie at each end, and the Kane energy is summed over those at one end. The first transition at that point whose mean Kane energy is 1 eV or more lies 1.72 eV higher.", "Direct absorption that is under 1 per μm, but can still matter in a thick piece, begins at the least direct gap of 2.07 eV.", "The polarisations' onsets lie close together: their spread, from where one reaches 1 per μm to where all do, is 0.04 eV.", "Up to 9 eV, the mean ε₂, smoothed, has peaks of 6.6 at 4.9 eV, 7.7 at 5.7 eV, 6.7 at 7.7 eV and 7.8 at 8.5 eV.", "Light of 589 nm lies above the direct gap, so the index there is the real part of a complex one, which we haven't tested and which can change fast with the wavelength. The index rises by 0.1207 from 656 to 486 nm, for an Abbe number of 12.7, which doesn't count, since the crystal absorbs at or near those wavelengths.", "Sunlight (AM1.5G) offers 13.1 mA/cm² above the band gap of 2.07 eV, of which a film 500 nm thick on a mirror, with no reflection at its front, absorbs 4.6. With only the radiative loss of a perfect absorber with that gap, a film's efficiency would be 7.3%.", "Spin–orbit coupling, which is left out, narrows the band gap by 0.07 eV, and may move the onsets by as much."]}, "run_times": {"this_property": ["HSE06 single point with band energies (11 atoms, 147 k-points, bands at 2 k-points): 58 s on 16 vCPUs (AMD EPYC).", "r²SCAN single point with independent-particle optics, 2 runs (11 atoms, 100 k-points): 13 s (1 k-point for the optics, 50 empty bands) and 1.7 min (71 empty bands) on 4 vCPUs (AMD EPYC).", "Together these used 23 vCPU-minutes."]}}